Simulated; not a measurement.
{"formula": "CaPd2B", "space_group": "P6_222", "property": "orbital make-up of the electronic states", "method": {"name": "r²SCAN, with Löwdin's projections of the states", "program": "our DFT code", "known_error": "In our tests on 61 crystals, our DFT code and VASP agreed within 0.05 eV on a centre and 1 point on a share nine times in ten, but another choice of orbitals often changes a share by 10 to 60% of itself, and typically moves a centre by 0.1 eV, or by 0.3 for an early metal's d and 0.7 for a metal's p."}, "notes": ["Our DFT code projects the states on free atoms' orbitals, made orthogonal by Löwdin's method, and our own script averages over energy, so counts and shares are approximate.", "A shell's centre is the mean energy of the middle 80% of its filled states, over all its element's atoms, and its marks are the means around their 10% and 90% points. Its count includes its share of the bonds, so a formally empty shell has one too.", "Energies are from the Fermi level, and states are counted down to −12 eV, or −17 for B 2p. A shell may have gaps between its marks, so its centre is a mean and needn't be a level. Weight in a distant band can pull a mark far out, and the centre too.", "Densities of states are of both spins, and are converged to about 5%, except beside narrow peaks and in dips. Those at the Fermi level are averaged over about 0.1 eV, so beside a steep edge they take in its tail.", "The rest of the states lies in shells that aren't named, such as most elements' outer s, or in no orbital, as between the atoms. Most metals' empty p shells aren't projected on, so their neighbours' counts and shares take in part of that weight.", "The empty d shell of Ca is projected on for the shares, and not for the counts.", "The d shell of Ca is wide enough to take in part of the neighbours' states, so its weight at the Fermi level can be too high."], "values": {"filled_shells": {"Pd 4d": {"electrons_per_atom": 9.3, "centre_eV": -3.43, "lower_mark_eV": -5.2, "upper_mark_eV": -2.0}, "B 2p": {"electrons_per_atom": 2.5, "centre_eV": -3.43, "lower_mark_eV": -5.5, "upper_mark_eV": -0.4}}, "states_at_the_fermi_level_per_eV_per_atom": 0.49, "mean_states_per_eV_per_atom_in_ranges_from_the_fermi_level": {"−1.5 to 0 eV": 0.36, "−0.3 to 0 eV": 0.42, "0 to 0.3 eV": 0.4, "0 to 1.5 eV": 0.3}, "shares_at_the_fermi_level_percent": {"B 2p": 33, "Pd 4d": 25, "Ca 3d": 19, "the rest": 23}, "states_at_the_fermi_level_per_eV_per_atom_of_its_element": {"Ca 3d": 0.38, "Pd 4d": 0.25, "B 2p": 0.64}}, "structure": {"cell": {"a": 5.439, "c": 7.597}, "sites": [["Ca", "3c", 0.5, 0, 0], ["Pd", "6i", 0.1475, 0.295, 0], ["B", "3d", 0.5, 0, 0.5]], "relaxed_in": "r²SCAN", "starting_structure": "a calculated one from the Alexandria database"}, "ground_state": {"method": "r²SCAN", "program": "our DFT code", "energy_above_hull_meV_per_atom": 77, "magnetic_order": "none"}, "notes_on_the_results": {"notes": ["Within 1.5 eV of the Fermi level the density of states, per eV and atom and averaged over about 0.1 eV, is highest (0.51) at +1.35 eV. Within 1.5 eV of the Fermi level it is lowest (0.15) at +0.80 eV."]}, "run_times": {"this_property": ["Our DFT code, r²SCAN single point with density of states, 2 runs (12 atoms, 320 k-points, 1,764-point k-mesh for the density of states): 17 to 24 s each on 16 vCPUs (AMD EPYC).", "Of these, the runs added for the analysis of the shells (methods run: r²SCAN) used 4.5 vCPU-minutes.", "Of these, the runs added for the analysis of the Fermi level (methods run: r²SCAN) used 6.4 vCPU-minutes.", "A calculation may also rest on runs that weren't added for it."]}}